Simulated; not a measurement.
{"formula": "SrCu4TiO(PO4)4", "space_group": "P42_12", "property": "magnetic ground state among collinear orders", "method": {"name": "r²SCAN+U (U = 3 eV on Cu and 1.4 eV on Ti)", "program": "dft", "known_error": "It can choose the wrong order, or give one to a crystal that really has none, and on three antiferromagnets of divalent Cu in our tests, r²SCAN with a U made the strongest coupling 1.3 to 1.9 times the measured one. Its competing phases and elements may have used one too. Put on one zero, their energies agreed within 0.13 meV per atom in nine of ten, but about one magnetic run in fifty ended in another state."}, "notes": ["The moments are spins alone, and a site's is that within a sphere whose radius is about 0.4 of its atom's shortest bond.", "A label such as O3 counts that element's sites, in the structure's order.", "In our tests on ten oxides and oxychlorides of divalent Cu, the gap in r²SCAN with a U missed measured ones by 0.4 eV on average, and was from 1.0 too narrow to 0.4 too wide."], "caution": "Some of these results are doubtful; see the notes after them.", "values": {"magnetic_order": "antiferromagnetic", "kind_of_order_is_decided_in_this_method": true, "net_moment_μB_per_formula_unit": 0.0, "site_moments_μB": {"Cu": [0.73, -0.73], "O3": [0.05, -0.05], "O5": [0.04, -0.04]}, "list_of_orders": [{"order": "spins opposed in all of the Cu–Cu pairs at 3.12 Å, none at 3.65 Å and all at 6.51 Å", "energy_meV_per_magnetic_atom": -2.5}, {"order": "the ground state's order (spins opposed in all of the Cu–Cu pairs at 3.12 Å, none at 3.65 Å and none at 6.51 Å)", "energy_meV_per_magnetic_atom": -2.5}, {"order": "spins opposed in all of the Cu–Cu pairs at 3.12 Å, all at 3.65 Å and all at 6.51 Å", "energy_meV_per_magnetic_atom": -2.0}, {"order": "spins opposed in all of the Cu–Cu pairs at 3.12 Å, all at 3.65 Å and none at 6.51 Å", "energy_meV_per_magnetic_atom": -2.0}, {"order": "parallel spins", "energy_meV_per_magnetic_atom": 0}]}, "structure": {"cell": {"a": 9.523, "c": 7.027}, "sites": [["Sr", "2a", 0, 0, 0], ["Cu", "8g", 0.0197, 0.2688, 0.3974], ["Ti", "2c", 0, 0.5, 0.9866], ["P", "8g", 0.1834, 0.7267, 0.7442], ["O", "2c", 0, 0.5, 0.2304], ["O", "8g", 0.0947, 0.6731, 0.9107], ["O", "8g", 0.1145, 0.8457, 0.2638], ["O", "8g", 0.1313, 0.6575, 0.5551], ["O", "8g", 0.1616, 0.187, 0.2327]], "relaxed_in": "r²SCAN+U (U = 3 eV on Cu and 1.4 eV on Ti)", "starting_structure": "a measured one from the Crystallography Open Database"}, "measured": ["The measured magnetic order is antiferromagnetic, at 2.8 K, by nuclear magnetic resonance, on a polycrystal (Islam et al., arXiv:1805.07497, 2018).", "A real order can be non-collinear, or repeat over a longer distance than any of the few arrangements that are calculated."], "ground_state": {"method": "r²SCAN+U", "program": "dft", "energy_above_hull_meV_per_atom": 0}, "notes_on_the_results": {"notes": ["By their coarse meshes of k-points, the list's energies can be several meV off.", "Spins are opposed in all of the Cu–Cu pairs at 3.12 Å and in none at 3.65 Å. The spins form alternating (101) layers, 1.4 Å apart.", "This is the lowest state found from 36 collinear starts. The list's distances and energies, per Cu, are from rougher runs with fewer k-points, on the structure relaxed from parallel spins. With the full k-points, and relaxed only where that promised a gain, this state lies 2.5 meV per Cu below parallel spins. Relaxing this order promised next to no gain, so its structure is the one to which the parallel start relaxed. In rougher runs, whose k-points may differ, another magnetic order has nearly the lowest one's energy, and a gap in r²SCAN+U that is about 0.5 eV narrower. The list leaves out further states, from −1.9 up.", "The electrons with a U may settle in several states, and this is the lowest that a search found in this cell."]}}